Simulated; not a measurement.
{"formula": "Pr3Ni2Ga2", "space_group": "Pbcm", "property": "orbital make-up of the electronic states", "method": {"name": "r²SCAN, with Löwdin's projections of the states", "program": "our DFT code", "known_error": "In our tests on 61 crystals, our DFT code and VASP agreed within 0.05 eV on a centre and 1 point on a share nine times in ten, but another choice of orbitals often changes a share by 10 to 60% of itself, and typically moves a centre by 0.1 eV, or by 0.3 for an early metal's d and 0.7 for a metal's p."}, "notes": ["Our DFT code projects the states on free atoms' orbitals, made orthogonal by Löwdin's method, and our own script averages over energy, so counts and shares are approximate.", "A shell's centre is the mean energy of the middle 80% of its filled states, over all its element's atoms, and its marks are the means around their 10% and 90% points. Its count includes its share of the bonds, so a formally empty shell has one too.", "Energies are from the Fermi level, and states are counted down to −12 eV, or −17 for Pr 5d, Ga 4s and Ga 4p. A shell may have gaps between its marks, so its centre is a mean and needn't be a level. Weight in a distant band can pull a mark far out, and the centre too.", "Densities of states are of both spins, and are converged to about 5%, except beside narrow peaks and in dips. Those at the Fermi level are averaged over about 0.1 eV, so beside a steep edge they take in its tail.", "The rest of the states lies in shells that aren't named, such as most elements' outer s, or in no orbital, as between the atoms. Most metals' empty p shells aren't projected on, so their neighbours' counts and shares take in part of that weight.", "The d shell of Pr is wide enough to take in part of the neighbours' states, so its weight in the filled states and at the Fermi level can be too high.", "The remaining notes are on the crystal's structure and ground state.", "Pr is calculated as trivalent, with its 4f electrons held in the core, so their moment and levels are left out. Its PAW file is pslibrary's, regenerated with an added f projector that was set by agreement with VASP."], "structure": {"cell": {"a": 5.71, "b": 8.201, "c": 13.03}, "sites": [["Pr", "4d", 0.1552, 0.2477, 0.25], ["Pr", "8e", 0.3498, 0.6051, 0.5978], ["Ni", "8e", 0.1116, 0.5322, 0.0873], ["Ga", "4c", 0.1407, 0.25, 0], ["Ga", "4d", 0.3287, 0.6009, 0.25]], "relaxed_in": "r²SCAN", "starting_structure": "a calculated one from the Materials Project"}, "values": {"filled_shells": {"Pr 5d": {"electrons_per_atom": 2.3, "centre_eV": -1.88, "lower_mark_eV": -5.2, "upper_mark_eV": -0.3}, "Ni 3d": {"electrons_per_atom": 8.9, "centre_eV": -1.83, "lower_mark_eV": -2.6, "upper_mark_eV": -1.0}, "Ga 4s": {"electrons_per_atom": 1.2, "centre_eV": -6.47, "lower_mark_eV": -7.3, "upper_mark_eV": -3.8}, "Ga 4p": {"electrons_per_atom": 2.4, "centre_eV": -1.95, "lower_mark_eV": -3.7, "upper_mark_eV": -0.4}}, "states_at_the_fermi_level_per_eV_per_atom": 0.64, "mean_states_per_eV_per_atom_in_ranges_from_the_fermi_level": {"−1.5 to 0 eV": 0.93, "−0.3 to 0 eV": 0.76, "0 to 0.3 eV": 0.72, "0 to 1.5 eV": 0.82}, "shares_at_the_fermi_level_percent": {"Pr 5d": 51, "Ga 4p": 20, "Ni 3d": 20, "Ga 4s": 1, "the rest": 8}, "states_at_the_fermi_level_per_eV_per_atom_of_its_element": {"Pr 5d": 0.76, "Ni 3d": 0.45, "Ga 4s": 0.022, "Ga 4p": 0.45}}, "ground_state": {"method": "r²SCAN", "program": "our DFT code", "energy_above_hull_meV_per_atom": 7, "magnetic_order_without_4f_moments": "none"}, "notes_on_the_results": {"notes": ["Within 1.5 eV of the Fermi level the density of states, per eV and atom and averaged over about 0.1 eV, is highest (1.91) at the lower end of that range. Within 1.5 eV of the Fermi level it is lowest (0.47) at the upper end of that range."]}, "run_times": {"this_property": ["Our DFT code, r²SCAN single point with density of states (28 atoms, 90 k-points, 480-point k-mesh for the density of states): 2.8 min on 16 vCPUs (AMD EPYC)."]}}